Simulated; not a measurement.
{"formula": "Rh5IrPt2", "space_group": "I4/mmm", "property": "Mössbauer parameters", "of": {"nucleus": "193Ir"}, "method": {"name": "r²SCAN", "program": "dft", "known_error": "These runs use's own PAW data, which differ from the ground state's."}, "notes": ["Spin–orbit coupling is left out, which can move the gradients at and beside Ir and Pt. In our tests it moved some heavy elements' by next to nothing, and Bi's in Bi₂Se₃ by over half."], "values": {"sites": {"Ir": {"isomer_shift_mm_per_s": 0.77, "quadrupole_splitting_mm_per_s": -0.58, "Vzz_1e21_V_per_m2": -3.75, "asymmetry": 0, "Vzz_axis": "along c"}}}, "structure": {"cell": {"a": 3.833, "c": 15.425}, "sites": [["Rh", "2a", 0, 0, 0], ["Rh", "8g", 0, 0.5, 0.1204], ["Ir", "2b", 0, 0, 0.5], ["Pt", "4e", 0, 0, 0.2492]], "relaxed_in": "r²SCAN", "starting_structure": "a calculated one from the Alexandria database"}, "ground_state": {"method": "r²SCAN", "program": "dft", "energy_above_hull_meV_per_atom": 3, "magnetic_order": "none"}, "notes_on_the_results": {"notes": ["The parameters are for atoms at rest. Velocities are for the γ ray of 73 keV. The splitting has the sign of eQVzz, for the ground level's tabulated quadrupole moment Q of +751 mb (Stone, IAEA, INDC(NDS)-0833, 2021).", "By Löwdin's projections in the DFT code, Ir's d orbitals hold 7.79 electrons, and dxy + dx²−y² − (dxz + dyz)/2 − dz² is −0.02, with z along the axis of Vzz. These counts move charge from anions to cations, so they compare only between sites with like neighbours, and to about 0.03 electron. A positive imbalance makes Vzz more positive, but uneven p orbitals, which aren't counted, often outweigh it.", "The isomer shift is against Ir metal, from the density at the nucleus by a straight line that is fitted to the measured shifts of 7 sites. So few sites make the known error itself unsure, and five of them are complex ions, which we calculated in salts of our own choice."]}, "run_times": {"this_property": ["r²SCAN single point with electric field gradients (8 atoms, 3,888 k-points): 2.7 min on 4 vCPUs (Intel Xeon).", "r²SCAN single point with electric field gradients on a coarser k-mesh as a check (8 atoms, 1,728 k-points): 25 s on 4 vCPUs (Intel Xeon).", "r²SCAN single point (8 atoms, 800 k-points): 21 s on 4 vCPUs (AMD EPYC).", "Together these used 14 vCPU-minutes."]}}